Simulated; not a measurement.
{"fragment": "NH2", "formula": "H2N", "covered_by": "acac*, 3 in the cell, or 1.9 a nm²", "abbreviations": {"acac": "acetylacetonate, C5H7O2"}, "face": "Rh(111)", "about": "Part of a network of reactions for the thermal atomic layer deposition of Rh on itself. The slab was cut from the crystal at rev-vdW-DF2's lattice (a = 3.811 Å), and is 6.6 Å thick, with its lowest 50% of atoms held. In rev-vdW-DF2's tests of this slab with Cl, CO and an adatom, a finer k-mesh than the energies' moved an energy of adsorption by up to 0.01 eV (0.6%), a wider cell (where the site was the same) by 0.04 eV (2.1%), and more held layers by 0.06 eV (3.0%), where the percentages are of those energies' mean size. The clean slab has no moment in rev-vdW-DF2, but r²SCAN+rVV10 has a magnetic state that is 3 meV an atom lower, which isn't used.", "method": "Plane-wave PAW DFT in our DFT code. rev-vdW-DF2 made the structures and vibrations, from starts that learned potentials proposed, and r²SCAN+rVV10, optB88-vdW and RPBE are single points on those structures. optB88-vdW is close kin to rev-vdW-DF2, so their agreement shows little. RPBE has no dispersion, so it binds large fragments too weakly, to the slab and to each other. A star marks what is adsorbed. Energies are electronic, with no zero-point energy unless they say so. PET-MAD ran with D3 dispersion. The slab is Rh100, with its lowest 50 atoms held, in a cell of 1.57 nm² by 25 Å, with a dipole correction. Its k-mesh is 2×2 shifted for structures and 3×3 for energies, which are extrapolated from a Gaussian smearing of 0.2 eV. Each energy had a search for lower electronic states. rev-vdW-DF2's also tested for a magnet, and the other methods have spin only where it found one. In a bond or a structure the slab's atoms are marked (s) and the layer's (l), and z is from the slab's highest atom under the layer alone. Atoms count as bonded within 1.22 times the sum of their covalent radii plus 0.1 Å, and hollows of different stacking aren't told apart. Wavenumbers are with the slab held still, so by the reduced mass the stretch of a bond to one of its atoms is too low, by up to about half where that atom is much the lighter. The layer is held still too, so the stretch of a heavy atom's bond to one of its light atoms can be several times too low. The layer's copies are spectators, and whatever the equation names is added to them. Every structure has that same count, which stay whole on the slab but are arranged anew, and its energy is taken against the layer alone, as its own search arranged it, which needn't be the lowest way. What is added can squeeze the spectators into the rest of a small cell, which can cost more than on a wide face at this coverage. Only a metal atom that is added, bare or in a complex, may bond to spectators, and not if one of its ligands is their like. Any other bond to one counts as another species, and so as another step. Whether such a layer would form, or last at a process's temperature, isn't tested here.", "the_layer_alone_in_rev-vdW-DF2": {"copies_by_their_bonds": {"C to 1 Rh (×3); O to 1 Rh; O to 2 Rh": 3}}, "known_errors": ["Against 9 binding energies of H, O and small molecules on Ru, Rh and Ir, derived from measurements, the mean absolute error was 0.33 eV (29% of the mean size) in rev-vdW-DF2, 0.49 (43%) in r²SCAN+rVV10, 0.33 (29%) in optB88-vdW and 0.29 (25%) in RPBE. In rev-vdW-DF2, all of them were too strong. RPBE's error is mostly that of NH₃ and two alkanes, which it binds too weakly or not at all. In rev-vdW-DF2, 7 differences between them of over 0.2 eV (0.61 on average) were 25% off, and 100% had the right sign. So rev-vdW-DF2 missed our pass mark (0.2 eV and 25%, with differences under 50% off and 85% right in sign). Trends between faces are barely tested. No measured case had a halogen, a precursor or a large ligand, or was on Mo or a compound.", "That check is of clean faces. Among spectators only two values were checked, water's binding among O on Ru and CO's barrier to burning among O on Rh (with 0.44 of a layer, against the measured 0.5), and the mean absolute error was 0.18 eV (20% of the mean size) in rev-vdW-DF2, 0.33 (37%) in r²SCAN+rVV10, 0.18 (21%) in optB88-vdW and 0.27 (30%) in RPBE. These are too few for a pass.", "A lower arrangement may exist. A fragment that is no step's reactant has seldom had such a start.", "Of 161 random states and tops on covered faces, a search twice as long from another seed found one lower by over 0.1 eV for 29 (18%), by 1.12 eV at most, and only a higher one for 25. It found one for 1 of the 2 that had none.", "In 14 random cases with no spin in the narrower cells, VASP's r²SCAN+rVV10 gave the saddles' heights over their two ends within 0.008 eV of this program's on average (1.0% of their mean size), and 0.04 eV at worst."], "search": "The learned potential PET-MAD relaxed 56 starts, and then 32 changes to the lowest. Some were set aside, as a spectator broke up (4 starts). Another learned potential relaxed the lowest again. DFT relaxed 4 of the proposed structures.", "reaction": "NH3(g) → NH2* + 0.5 H2(g)", "its_energy_eV": {"covered": {"rev-vdW-DF2": -0.53, "r²SCAN+rVV10": -0.61, "optB88-vdW": -0.55, "RPBE": 0.14, "range": "0.75 eV, 164% of their mean size (0.08 eV without RPBE)", "signs": "differ, but only by RPBE's"}, "clean": {"rev-vdW-DF2": -0.48, "r²SCAN+rVV10": -0.57, "optB88-vdW": -0.48, "RPBE": 0.08}}, "rise_from_the_clean_face_eV": {"rev-vdW-DF2": -0.04, "r²SCAN+rVV10": -0.03, "optB88-vdW": -0.07, "RPBE": 0.06, "range": "0.13 eV, of values near zero (0.04 eV without RPBE)", "signs": "differ, but only by RPBE's"}, "in_rev-vdW-DF2": {"bonded": "N to 2 Rh", "bonded_on_the_clean_face": "N to 2 Rh", "bonds_to_the_slab_Å": {"N1–Rh(s)": [2.06, 2.07]}, "own_bonds_Å": {"N1–H2": 1.03, "N1–H3": 1.03}, "bader_charge_e": -0.19, "bader_charges_e": {"N1": -1.0, "H2": 0.41, "H3": 0.4}, "work_function_eV": {"the_layer_alone": 4.37, "with_it": 4.27}, "wavenumbers_cm-1": "275 326 486 767 799 814 1461 3255 3365", "to_the_nearest_spectators_Å": ["H2–O(l) 1.94", "H3–O(l) 2.17", "N1–H(l) 3.41"], "structure_Å": "N1 0.00 0.00 1.50; H2 -0.73 0.43 2.08; H3 0.74 -0.46 2.05; Rh(s) -0.67 -1.13 -0.09; Rh(s) 0.65 1.16 -0.09; O(l) -2.33 1.51 1.87; O(l) 2.61 -1.51 1.76; H(l) -2.36 -2.29 2.40"}, "notes": ["Some of the clean face's values are from a cell of another width."], "run_times": ["a search for a fragment's layers with the learned potential PET-MAD (226 atoms): 5,466 s on 16 vCPUs (AMD EPYC).", "anneals by molecular dynamics, and relaxations with a learned potential, and not DFT (142 atoms): 129 s on one shared H100.", "relaxations with a learned potential, and not DFT, 2 runs (142 to 145 atoms): 2 s each on one shared H100.", "rev-vdW-DF2 relaxation of a slab in our DFT code, 8 runs (142 to 145 atoms): 173 to 434 s each on 16 vCPUs (AMD EPYC, Intel Xeon).", "a run of our DFT code that needed more memory (142 atoms): 953 s on 16 vCPUs (AMD EPYC).", "rev-vdW-DF2 single point on a slab in our DFT code, with a search for lower electronic states (142 atoms): 484 s on 32 vCPUs (AMD EPYC).", "a search for a fragment's poses with the learned potential PET-MAD (103 atoms): 96 s on 16 vCPUs (AMD EPYC).", "a search for a fragment's poses among spectators with the learned potential PET-MAD (145 atoms): 503 s on 16 vCPUs (Intel Xeon).", "rev-vdW-DF2 single point on a slab in our DFT code, with a search for lower electronic states, 3 runs (142 to 145 atoms): 87 to 978 s each on 16 vCPUs (AMD EPYC).", "r²SCAN+rVV10 single point on a slab in our DFT code, with a search for lower electronic states, 2 runs (142 to 145 atoms): 516 to 1,211 s each on 16 vCPUs (AMD EPYC, Intel Xeon).", "optB88-vdW single point on a slab in our DFT code, with a search for lower electronic states, 2 runs (142 to 145 atoms): 135 to 153 s each on 16 vCPUs (AMD EPYC).", "RPBE single point on a slab in our DFT code, with a search for lower electronic states, 2 runs (142 to 145 atoms): 143 to 160 s each on 16 vCPUs (AMD EPYC, Intel Xeon).", "rev-vdW-DF2 force constants of an adsorbate by finite differences in our DFT code (145 atoms): 908 s on 16 vCPUs (Intel Xeon)."]}